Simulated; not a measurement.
{"formula": "Ba2MgGa4Al3", "space_group": "P-4m2", "property": "orbital make-up of the electronic states", "method": {"name": "r²SCAN, with Löwdin's projections of the states", "program": "our DFT code", "known_error": "In our tests on 61 crystals, our DFT code and VASP agreed within 0.05 eV on a centre and 1 point on a share nine times in ten, but another choice of orbitals often changes a share by 10 to 60% of itself, and typically moves a centre by 0.1 eV, or by 0.3 for an early metal's d and 0.7 for a metal's p."}, "notes": ["Our DFT code projects the states on free atoms' orbitals, made orthogonal by Löwdin's method, and our own script averages over energy, so counts and shares are approximate.", "A shell's centre is the mean energy of the middle 80% of its filled states, over all its element's atoms, and its marks are the means around their 10% and 90% points. Its count includes its share of the bonds, so a formally empty shell has one too.", "Energies are from the Fermi level, and states are counted down to −17 eV. A shell may have gaps between its marks, so its centre is a mean and needn't be a level. Weight in a distant band can pull a mark far out, and the centre too.", "Densities of states are of both spins, and are converged to about 5%, except beside narrow peaks and in dips. Those at the Fermi level are averaged over about 0.1 eV, so beside a steep edge they take in its tail.", "The rest of the states lies in shells that aren't named, such as most elements' outer s, or in no orbital, as between the atoms. Most metals' empty p shells aren't projected on, so their neighbours' counts and shares take in part of that weight.", "The empty d shell of Ba is projected on for the shares, and not for the counts.", "The d shell of Ba is wide enough to take in part of the neighbours' states, so its weight at the Fermi level can be too high.", "These states are calculated without spin–orbit coupling, which would split Ba 5p."], "structure": {"cell": {"a": 4.573, "c": 11.166}, "sites": [["Ba", "2g", 0, 0.5, 0.2588], ["Mg", "1a", 0, 0, 0], ["Ga", "1c", 0.5, 0.5, 0.5], ["Ga", "1d", 0, 0, 0.5], ["Ga", "2g", 0, 0.5, 0.8629], ["Al", "1b", 0.5, 0.5, 0], ["Al", "2g", 0, 0.5, 0.6259]], "relaxed_in": "r²SCAN", "starting_structure": "a calculated one from the Alexandria database"}, "values": {"filled_shells": {"Ba 5p": {"electrons_per_atom": 5.9, "centre_eV": -13.45, "lower_mark_eV": -13.6, "upper_mark_eV": -12.3}, "Ga 4s": {"electrons_per_atom": 1.2, "centre_eV": -6.22, "lower_mark_eV": -8.5, "upper_mark_eV": -2.4}, "Ga 4p": {"electrons_per_atom": 2.6, "centre_eV": -2.37, "lower_mark_eV": -6.8, "upper_mark_eV": -0.5}, "Al 3p": {"electrons_per_atom": 2.3, "centre_eV": -3.04, "lower_mark_eV": -8.1, "upper_mark_eV": -0.7}}, "states_at_the_fermi_level_per_eV_per_atom": 0.31, "mean_states_per_eV_per_atom_in_ranges_from_the_fermi_level": {"−1.5 to 0 eV": 0.49, "−0.3 to 0 eV": 0.31, "0 to 0.3 eV": 0.22, "0 to 1.5 eV": 0.31}, "shares_at_the_fermi_level_percent": {"Ga 4p": 52, "Ba 5d": 18, "Al 3p": 16, "Ga 4s": 7, "the rest": 7}, "states_at_the_fermi_level_per_eV_per_atom_of_its_element": {"Ba 5d": 0.28, "Ga 4s": 0.054, "Ga 4p": 0.41, "Al 3p": 0.17}}, "ground_state": {"method": "r²SCAN", "program": "our DFT code", "energy_above_hull_meV_per_atom": 12, "magnetic_order": "none"}, "notes_on_the_results": {"notes": ["Within 1.5 eV of the Fermi level the density of states, per eV and atom and averaged over about 0.1 eV, is highest (0.71) at the lower end of that range. Within 1.5 eV of the Fermi level it is lowest (0.14) at +0.25 eV."]}, "run_times": {"this_property": ["Our DFT code, r²SCAN single point with density of states, 2 runs (10 atoms, 256 k-points, 1,176-point k-mesh for the density of states): 35 to 37 s each on 16 vCPUs (AMD EPYC).", "Of these, the runs added for the analysis of the shells (methods run: r²SCAN) used 9.9 vCPU-minutes.", "Of these, the runs added for the analysis of the Fermi level (methods run: r²SCAN) used 9.3 vCPU-minutes.", "A calculation may also rest on runs that weren't added for it."]}}